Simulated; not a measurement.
{"formula": "Sc2W3Si4", "space_group": "P2_1/c", "property": "relaxed structure and formation energy", "method": {"name": "r²SCAN", "program": "our DFT code", "known_error": "On alloys and other crystals with few anions or none in our tests, it missed measured formation enthalpies by 0.05 eV per atom and volumes by 1.5% on average. Its competing phases and elements may have used any of our builds. Put on one zero, their energies agreed within 0.13 meV per atom in nine of ten, but about one magnetic run in fifty ended in another state."}, "notes": ["A learned potential took the relaxation's first steps, and DFT finished it. No distortion of lower symmetry was looked for, except any that an order of spins or orbitals brings, so the crystal may be unstable against one.", "The values with spin–orbit coupling rest on a further run, with no atom moved. All the others leave it out. In our tests on six compounds, our DFT code and VASP differed by 0.01 eV per atom on average in the coupling's effect on the formation energy.", "The hull is built from a list of measured and predicted phases of these elements, in the same method. Most of those were relaxed by a learned potential and then loosely by DFT, which in a few left the potential's cell as it was.", "In our tests the cohesive energies of 22 transition metals missed by 0.4 eV per atom on average, and a compound carries its elements' errors in proportion.", "The states at the Fermi level are averaged over about 0.1 eV.", "A label such as W1 counts that element's sites, in the structure's order.", "The formation energy is relative to hcp Sc (ferromagnetic in r²SCAN, unlike the real metal; the moments lower that metal by about 40 meV per Sc atom), bcc W and diamond Si."], "structure": {"cell": {"a": 6.671, "b": 6.749, "c": 6.551, "beta": 108.74}, "sites": [["Sc", "4e", 0.3094, 0.1705, 0.439], ["W", "2a", 0, 0, 0], ["W", "4e", 0.2525, 0.6636, 0.2532], ["Si", "4e", 0.0027, 0.1312, 0.6284], ["Si", "4e", 0.4152, 0.5396, 0.6404]], "relaxed_in": "r²SCAN", "before_relaxation": {"source": "a calculated one from the Alexandria database", "space_group": "P2_1/c", "cell": {"a": 6.704, "b": 6.771, "c": 6.58, "beta": 108.83}, "sites": [["Sc", "4e", 0.3104, 0.1702, 0.4398], ["W", "2a", 0, 0, 0], ["W", "4e", 0.2529, 0.6641, 0.2531], ["Si", "4e", 0.0039, 0.1316, 0.6292], ["Si", "4e", 0.4153, 0.5389, 0.6412]]}}, "values": {"formation_energy_eV_per_atom": -0.588, "energy_above_hull_meV_per_atom": 12, "cohesive_energy_eV_per_atom": 6.21, "band_gap_eV": 0.0, "states_at_fermi_level_per_eV_per_atom": 0.29, "unenhanced_sommerfeld_coefficient_mJ_per_K2_per_mol_of_atoms": 0.68, "density_g_per_cm3": 8.96, "volume_Å3_per_atom": 15.52, "magnetic_order": "none", "formation_energy_with_spin_orbit_eV_per_atom": -0.572, "band_gap_with_spin_orbit_eV": 0.0, "states_at_fermi_level_with_spin_orbit_per_eV_per_atom": 0.29, "dimensions_of_bonding": 3, "is_polar": false, "nearest_neighbours_Å": {"Si–Si": 2.43, "W–Si": 2.5, "Sc–Si": 2.69}, "neighbours": {"Sc": "7 Si at 2.69 to 2.91 Å, 8 W at 3.15 to 3.61 Å and 3 Sc (1 at 3.33 and 2 at 3.45 Å)", "W1": "6 Si (2 at 2.60, 2 at 2.63 and 2 at 2.64 Å), 4 W (2 at 2.90 and 2 at 2.99 Å) and 4 Sc (2 at 3.15 and 2 at 3.17 Å)", "W2": "6 Si at 2.50 to 2.56 Å, 2 W at 2.90 and 2.99 Å and 6 Sc at 3.16 to 3.61 Å [2 more W at 3.48 Å]", "Si1": "1 Si at 2.43 Å, 5 W at 2.50 to 2.63 Å and 3 Sc (1 at 2.72, 1 at 2.73 and 1 at 2.84 Å)", "Si2": "4 W at 2.50 to 2.64 Å, 1 Si at 2.51 Å and 4 Sc at 2.69 to 2.91 Å"}, "lowest_mixture_of_other_formulas": [{"formula": "Sc2W4Si5", "space_group": "Ibam", "share_of_atoms": 0.815, "formation_energy_eV_per_atom": -0.497, "structure_is_by_analogy": true}, {"formula": "ScSi", "space_group": "Cmcm", "share_of_atoms": 0.148, "formation_energy_eV_per_atom": -0.87, "structure_is_from": "the Materials Project"}, {"formula": "W", "share_of_atoms": 0.037}], "energy_above_that_mixture_meV_per_atom": -54}, "notes_on_the_results": {"notes": ["The crystal lies 12 meV per atom above another structure of this formula, one from the Materials Project in space group Pnma. That structure has a formation energy of −0.600 eV per atom and 15.5 Å³ per atom, and is listed with 36 atoms in its primitive cell. On its own mesh of k-points, that structure's gap is zero in r²SCAN. The Materials Project or the COD lists a sample in that space group.", "No lower state came from starting with parallel spins.", "It has no gap, as the valence and conduction bands overlap, by at least 0.40 eV.", "With spin–orbit coupling it has no gap, as the valence and conduction bands overlap by at least 0.39 eV. Without it there is none, as they overlap by at least 0.40 eV. The two overlaps come from different k-points, so a change in them needn't all be the coupling's."]}, "run_times": {"relaxation_and_ground_state": ["The learned potential PET-MAD, first guess at the structure, which DFT may not use (18 atoms): 11 s on 4 vCPUs (Intel Xeon).", "Our DFT code, r²SCAN single point (18 atoms, 36 k-points, spin-polarised): 16 s on 4 vCPUs (AMD EPYC).", "Our DFT code, r²SCAN single point, 4 runs (18 atoms): from 8 s (126 k-points, light settings) to 21 s (336 k-points) on 16 vCPUs (AMD EPYC), summing to 58 s.", "Our DFT code, r²SCAN relaxation (18 atoms, 150 k-points, 6 steps): 18 s on 16 vCPUs (AMD EPYC).", "Our DFT code, r²SCAN single point with band energies, 3 runs (18 atoms, 150 k-points): from 12 s (bands at 11 k-points) to 20 s (bands at 246 k-points) on 16 vCPUs, summing to 46 s.", "Our DFT code, r²SCAN single point with density of states (18 atoms, 72 k-points, 576-point k-mesh for the density of states): 10 s on 16 vCPUs (AMD EPYC).", "Our DFT code, r²SCAN+SOC single point with density of states (18 atoms, 72 k-points, 576-point k-mesh for the density of states): 53 s on 16 vCPUs (AMD EPYC).", "Our DFT code, r²SCAN+SOC single point with band energies (18 atoms, 72 k-points, bands at 15 k-points): 28 s on 16 vCPUs (AMD EPYC).", "Together these used 59 vCPU-minutes."]}}